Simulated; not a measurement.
{"formula": "Li2Ti2Ir2GaSi", "space_group": "P-4m2", "property": "orbital make-up of the electronic states", "method": {"name": "r²SCAN, with Löwdin's projections of the states", "program": "our DFT code", "known_error": "In our tests on 61 crystals, our DFT code and VASP agreed within 0.05 eV on a centre and 1 point on a share nine times in ten, but another choice of orbitals often changes a share by 10 to 60% of itself, and typically moves a centre by 0.1 eV, or by 0.3 for an early metal's d and 0.7 for a metal's p."}, "notes": ["Our DFT code projects the states on free atoms' orbitals, made orthogonal by Löwdin's method, and our own script averages over energy, so counts and shares are approximate.", "A shell's centre is the mean energy of the middle 80% of its filled states, over all its element's atoms, and its marks are the means around their 10% and 90% points. Its count includes its share of the bonds, so a formally empty shell has one too.", "Energies are from the Fermi level, and states are counted down to −12 eV, or −17 for Ti 3d, Ga 4s, Ga 4p and Si 3p. A shell may have gaps between its marks, so its centre is a mean and needn't be a level. Weight in a distant band can pull a mark far out, and the centre too.", "Densities of states are of both spins, and are converged to about 5%, except beside narrow peaks and in dips. Those at the Fermi level are averaged over about 0.1 eV, so beside a steep edge they take in its tail.", "The rest of the states lies in shells that aren't named, such as most elements' outer s, or in no orbital, as between the atoms. Most metals' empty p shells aren't projected on, so their neighbours' counts and shares take in part of that weight.", "These states are calculated without spin–orbit coupling, which would split Ir 5d."], "caution": "The crystal's structure or ground state is in some doubt; see the notes after the results.", "structure": {"cell": {"a": 4.246, "c": 6.024}, "sites": [["Li", "2g", 0, 0.5, 0.2522], ["Ti", "1a", 0, 0, 0], ["Ti", "1c", 0.5, 0.5, 0.5], ["Ir", "2g", 0, 0.5, 0.7405], ["Ga", "1b", 0.5, 0.5, 0], ["Si", "1d", 0, 0, 0.5]], "relaxed_in": "r²SCAN", "starting_structure": "a calculated one from the Open Quantum Materials Database"}, "values": {"filled_shells": {"Ti 3d": {"electrons_per_atom": 2.9, "centre_eV": -1.71, "lower_mark_eV": -4.7, "upper_mark_eV": -0.1}, "Ir 5d": {"electrons_per_atom": 8.0, "centre_eV": -3.02, "lower_mark_eV": -4.6, "upper_mark_eV": -1.5}, "Ga 4s": {"electrons_per_atom": 1.2, "centre_eV": -6.97, "lower_mark_eV": -8.0, "upper_mark_eV": -2.6}, "Ga 4p": {"electrons_per_atom": 2.8, "centre_eV": -2.72, "lower_mark_eV": -5.1, "upper_mark_eV": -0.2}, "Si 3p": {"electrons_per_atom": 3.3, "centre_eV": -3.43, "lower_mark_eV": -5.3, "upper_mark_eV": -0.4}}, "states_at_the_fermi_level_per_eV_per_atom": 0.93, "mean_states_per_eV_per_atom_in_ranges_from_the_fermi_level": {"−1.5 to 0 eV": 0.6, "−0.3 to 0 eV": 1.04, "0 to 0.3 eV": 0.42, "0 to 1.5 eV": 0.088}, "shares_at_the_fermi_level_percent": {"Ti 3d": 55, "Ir 5d": 14, "Ga 4p": 14, "Si 3p": 8, "the rest": 8}, "states_at_the_fermi_level_per_eV_per_atom_of_its_element": {"Ti 3d": 2.04, "Ir 5d": 0.54, "Ga 4s": 0.016, "Ga 4p": 1.07, "Si 3p": 0.61}}, "ground_state": {"method": "r²SCAN", "program": "our DFT code", "energy_above_hull_meV_per_atom": 0, "magnetic_order": "ferromagnetic", "kind_of_order_is_decided_in_this_method": false}, "notes_on_the_results": {"notes": ["Within 1.5 eV of the Fermi level the density of states, per eV and atom and averaged over about 0.1 eV, is highest (1.10) at −0.10 eV. It stays above half of that from −0.68 to +0.13 eV. Unaveraged, it is under 0.002, as in a gap or a very light band, from about +0.34 to +1.34 eV.", "The remaining notes are on the crystal's structure and ground state.", "The magnetic order is undecided, since the lowest states are too close to rank with confidence. DFT often gives a metal weak moments that the real one lacks, so this one's may not be real.", "The moments vanish in a run with spin–orbit coupling, so the magnetic order that is given may exist only without it."]}, "run_times": {"this_property": ["Our DFT code, r²SCAN single point with density of states (8 atoms, 486 k-points, 2,816-point k-mesh for the density of states, spin-polarised): 62 s on 16 vCPUs (Intel Xeon)."]}}